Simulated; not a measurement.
{"formula": "Sr0.75Ba0.25NbO3", "space_group": "Pm-3m", "property": "random alloy", "of": {"alloy": "Sr1-xBaxNbO3", "x": 0.25}, "method": {"name": "r²SCAN on a special quasirandom cell of 80 atoms, at 0 K and without the entropy of mixing", "program": "The DFT code, and icet 4.0 for the arrangement", "known_error": "We have no test on such alloys, and in our tests on eight alloys of two metals, the mixing energy missed the measured or fitted one by 17 meV per atom on average, and by 48 in Cu–Au."}, "notes": ["In our tests two codes' mixing energies differed by up to 1.3 meV per atom, which here would be 0.03 eV in the interaction parameter.", "Neither end member was found to have moments, and the cell was calculated without spin.", "The cell holds only 4 Ba atoms, so it is a rough stand-in for a random alloy.", "The distances are means over each shared site's 12 nearest atoms.", "The formation energy is relative to fcc Sr (ferromagnetic in r²SCAN, unlike the real metal; the moments lower that metal by about 8 meV per Sr atom), bcc Ba, bcc Nb and O₂ molecules."], "structure": {"cell": {"a": 4.053}, "sites": [[{"Sr": 0.75, "Ba": 0.25}, "1a", 0, 0, 0], ["Nb", "1b", 0.5, 0.5, 0.5], ["O", "3c", 0, 0.5, 0.5]], "relaxed_in": "r²SCAN", "starting_structure": "one between the relaxed SrNbO3 and BaNbO3, both begun in the structure of SrNbO3, which is a calculated one from the Materials Project"}, "values": {"mixing_energy_meV_per_atom": 0.6, "interaction_parameter_eV_per_shared_site": 0.016, "formation_energy_eV_per_atom": -3.096, "density_g_per_cm3": 6.01, "volume_Å3_per_atom": 13.31, "volume_above_vegards_law_percent": -0.1, "mean_nearest_neighbour_distances_Å": {"Sr–O": 2.86, "Ba–O": 2.89}}, "ground_state": {"method": "r²SCAN", "program": "dft", "energy_above_hull_meV_per_atom": 4}, "notes_on_the_results": {"notes": ["By a learned potential, SrNbO3 would distort in this structure and gain 4 meV per atom. Its energy and volume leave that out, while the alloy's cell was free to distort, so the mixing energy may be too low, and the departure from Vegard's law may be the distortion's.", "Among measured and predicted phases the hull is of SrNbO3 (Pnma) and BaNbO3 (Pm-3m), and lies 3 meV per atom below the end members in this structure, from which the mixing energy is taken.", "The mixing energy takes the end members on the cell's own k-points, and would be −1.0 meV per atom with them on their usual meshes. In our tests on small cells of metals, the k-points left errors of up to 4 meV per atom in the mixing energy.", "The structure is the supercell's average, in SrNbO3's symmetry, and the atoms lie up to 0.06 Å from its sites. A learned potential took the relaxation's first steps, and DFT finished it.", "Another structure of this formula, one built by analogy with a form of BaSr₃Zr₄O₁₂, in space group Amm2, lies 1 meV per atom below the crystal, which counts as a tie, and has nearly the same volume."]}, "run_times": {"this_property": ["r²SCAN single point, 12 runs: from 3 s (5 atoms, 250 k-points, light settings) to 10 s (10 atoms, 216 k-points, spin-polarised, light settings) on 4 vCPUs (AMD EPYC), summing to 62 s.", "r²SCAN relaxation (5 atoms, 9×9×9 k-mesh, 6 steps): 7 s on 4 vCPUs (AMD EPYC).", "r²SCAN single point with band energies (5 atoms, 686 k-points, bands at 140 k-points): 4 s on 4 vCPUs (AMD EPYC).", "The learned potential PET-MAD, first guess at the structure, which DFT may not use (5 atoms): 13 s on 4 vCPUs (AMD EPYC).", "r²SCAN single point, 11 runs: from 4 s (5 atoms, 256 k-points, light settings) to 11 s (10 atoms, 128 k-points, spin-polarised, light settings) on 4 vCPUs (AMD EPYC), summing to 74 s.", "r²SCAN single point (80 atoms, 108 k-points): 5.5 min on 16 vCPUs (AMD EPYC).", "r²SCAN relaxation (5 atoms, 9×9×9 k-mesh, 4 steps): 8 s on 4 vCPUs (AMD EPYC).", "r²SCAN relaxation (80 atoms, 48 k-points, 4 steps): 3.4 min on 16 vCPUs (AMD EPYC).", "r²SCAN single point with band energies (5 atoms, 686 k-points, bands at 140 k-points): 10 s on 4 vCPUs (AMD EPYC).", "The learned potential PET-MAD, relaxations of the shaken end members, with the choice of their supercell (80 atoms): 2.2 min on 4 vCPUs (AMD EPYC).", "icet and the learned potential PET-MAD, search for a special quasirandom structure, and its relaxation to start DFT from (80 atoms): 32 s on 4 vCPUs (AMD EPYC).", "Together these used 2.7 vCPU-hours.", "Its runs, timed or not, include those on its pure end members."]}}